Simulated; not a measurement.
{"material": "Hf0.5Zr0.5O2 with Ge on 6.25% of the cation sites and uncompensated vacancies on 3.12% of the O sites, stress-free", "wanted": "its permittivity, stiffness and piezoelectric constants", "series": ["Hf0.5Zr0.5O2 with 2 Ge on cation sites and n uncompensated anion vacancies, in a cell of 32 formula units, stress-free: the number n changes", "Hf0.5Zr0.5O2 with 2 X on cation sites and 2 uncompensated anion vacancies, in a cell of 32 formula units, stress-free: the element X changes", "Hf0.5Zr0.5O2 with n Ge on cation sites and 2 uncompensated anion vacancies, in a cell of 32 formula units, stress-free: the number n changes", "Fluorite oxides with 2 Ge on cation sites and 2 uncompensated anion vacancies, in a cell of 32 formula units, stress-free: the host changes"], "method": "Plane-wave PAW DFT in our DFT code, at 0 K, in a neutral periodic cell of 32 formula units, Hf15Zr15Ge2O62, with a smooth cutoff centred at 570 eV (510 in HSE06). Structures were searched with the learned potential PET-MAD, and relaxed on the forces of r²SCAN+rVV10. The cations are in one fixed quasi-random arrangement. Vacancies and guest anions are on the lowest sites that a search of each stress-free phase found. The search for the tetragonal phase leans against forms in which Hf and Zr lose their eighth bond, so such a form can lie lower. The cell's edges are relaxed and its angles held, but for the monoclinic one. Values in r²SCAN, PBEsol, LDA and HSE06 are each relaxed again in that functional, on its own lattice. Gaps are between the last filled and the first empty level on four k-points that include Γ, after a search for lower electronic states. Optical permittivities and Born charges are by perturbation theory, on k-points that our DFT code refines. The ions' harmonic response, the stiffness and the Berry phases are by finite differences on the k-point (¼, ¼, ¼), and in HSE06 on those four points.", "definitions": "Permittivities are relative and at fixed strain, stiffnesses are at fixed field, and piezoelectric constants are the proper ones. All are those of one domain, with no part from moving walls, hopping defects or a change of phase. Axes 1, 2 and 3 are x, y and z, which lie along or near each cell's a, b and c. In the polar phase a is the long axis, and c points along the polarisation as counted from the fluorite structure. The tetragonal phase has a cell like the fluorite's, and its fourfold axis is that of its largest shift, which is usually a. d33f is along c, with the plane across it clamped. A mean is a third of the trace. The effective polar frequency is that at which one vibration with all the Born charges' strength would give the ions' part of the permittivity. The shifts are means along axis 3, for a field or a strain along it, and linearity is tested only there. Coordinations are Hoppe's effective ones.", "known_errors": ["Mean errors of r²SCAN+rVV10 against measurements at room temperature, with marks that were set beforehand: monoclinic and polar fluorites' static permittivity, 17% on 4 values (mark 25%); bulk yttria-stabilised zirconia's static permittivity, 21% on 4 values (mark 20%) and 44% on 1 change with doping, which misses; doped tetragonal and cubic films' static permittivity, 41% on 6 values (mark 25%), which misses; yttria-stabilised zirconia's optical permittivity, 9% on 1 value (mark 10%).", "For HfO2 and its alloys alone, the sizes were off by these amounts: static permittivity −31 to +145% (8 values).", "For ZrO2 and its alloys alone, the sizes were off by these amounts: static permittivity −11 to +27% (6 values); optical permittivity +9% (1 value).", "Laboratories differ by up to about half on these permittivities. Stiffnesses, piezoelectric constants, strained films and uncompensated vacancies weren't checked against measurements.", "Against denser k-meshes, in one or two doped cells, the semilocal permittivities, stiffnesses and e33 moved by 0.2% at most, and the shears' e by under 2%, but the one k-point splits tetragonal HfO2's two equal principal values by up to 6%.", "In 16 polar cells VASP, along our DFT code's patterns of shifts, differed on average by 2.9% in the ions' part of ε33, 3.7% in e33 and 0.6% in C33.", "In 3 doped hafnias, the standard deviation between two or three quasi-random arrangements was 0 to 2% in the monoclinic phase's mean static permittivity, 1 to 5% in the polar one's, 18 to 39% in the tetragonal one's and 7 to 43% in e33.", "In 5 doped zirconias, the standard deviation between two or three quasi-random arrangements was 0 to 1% in the monoclinic phase's mean static permittivity, 1 to 10% in the polar one's, 2 to 7% in the tetragonal one's and 3 to 32% in e33."], "doubts": ["Some of these results are doubtful; see the notes after them."], "phases": {"polar orthorhombic (Pca2₁)": {"mean_static_permittivity": {"r²SCAN+rVV10": 25.3, "r²SCAN": 24.4, "PBEsol": 25.4, "LDA": 26.7, "HSE06": 23.3}, "static_permittivity_11_22_33": {"r²SCAN+rVV10": [26.1, 23.8, 26.1], "r²SCAN": [22.9, 24.6, 25.7], "PBEsol": [24.3, 25.4, 26.6], "LDA": [28.4, 25.2, 26.6], "HSE06": [21.5, 23.6, 24.7]}, "mean_optical_permittivity": {"r²SCAN+rVV10": 4.96, "r²SCAN": 4.91, "PBEsol": 5.4, "LDA": 5.44, "HSE06": 4.58}, "e33_C_per_m2": {"r²SCAN+rVV10": -2.07, "r²SCAN": -1.5, "PBEsol": -1.61, "LDA": -2.25, "HSE06": -1.33}, "e31_C_per_m2": {"r²SCAN+rVV10": -2.23, "r²SCAN": -1.99, "PBEsol": -1.46, "LDA": -2.06, "HSE06": -1.95}, "e32_C_per_m2": {"r²SCAN+rVV10": -2.14, "r²SCAN": -1.74, "PBEsol": -1.65, "LDA": -2.12, "HSE06": -1.61}, "e15_C_per_m2": {"r²SCAN+rVV10": -0.67, "r²SCAN": -0.43, "PBEsol": -0.39, "LDA": -0.62, "HSE06": -0.4}, "e24_C_per_m2": {"r²SCAN+rVV10": 0.6, "r²SCAN": 0.58, "PBEsol": 0.68, "LDA": 0.6, "HSE06": 0.5}, "d33_pm_per_V": {"r²SCAN+rVV10": -4.6, "r²SCAN": -2.5, "PBEsol": -3.3, "LDA": -5.6, "HSE06": -1.9}, "d31_pm_per_V": {"r²SCAN+rVV10": -5.0, "r²SCAN": -4.7, "PBEsol": -2.4, "LDA": -4.1, "HSE06": -4.9}, "d32_pm_per_V": {"r²SCAN+rVV10": -3.8, "r²SCAN": -2.8, "PBEsol": -3.0, "LDA": -3.8, "HSE06": -2.4}, "d15_pm_per_V": {"r²SCAN+rVV10": -9.2, "r²SCAN": -5.7, "PBEsol": -5.2, "LDA": -7.9, "HSE06": -5.5}, "d24_pm_per_V": {"r²SCAN+rVV10": 7.3, "r²SCAN": 7.1, "PBEsol": 8.7, "LDA": 6.8, "HSE06": 5.9}, "d33f_pm_per_V": {"r²SCAN+rVV10": -6.65, "r²SCAN": -4.48, "PBEsol": -4.97, "LDA": -7.47, "HSE06": -3.83}, "C11_C22_C33_GPa": {"r²SCAN+rVV10": [317, 334, 315], "r²SCAN": [315, 347, 333], "PBEsol": [329, 332, 323], "LDA": [322, 331, 307], "HSE06": [313, 359, 345]}, "C23_C13_C12_GPa": {"r²SCAN+rVV10": [91, 69, 104], "r²SCAN": [105, 81, 111], "PBEsol": [105, 93, 123], "LDA": [90, 72, 109], "HSE06": [110, 82, 111]}, "C44_C55_C66_GPa": {"r²SCAN+rVV10": [85, 79, 107], "r²SCAN": [83, 75, 102], "PBEsol": [78, 74, 103], "LDA": [82, 84, 108], "HSE06": [85, 73, 102]}, "Hill_bulk_and_shear_moduli_GPa": {"r²SCAN+rVV10": [164, 99], "r²SCAN": [176, 97], "PBEsol": [180, 94], "LDA": [165, 99], "HSE06": [179, 98]}, "gap_eV": {"r²SCAN+rVV10": 2.94, "r²SCAN": 3.06, "PBEsol": 2.61, "LDA": 2.41, "HSE06": 3.82}, "lattice_constants_A": {"r²SCAN+rVV10": [5.266, 5.026, 5.088], "r²SCAN": [5.286, 5.04, 5.106], "PBEsol": [5.256, 5.022, 5.087], "LDA": [5.206, 4.983, 5.035], "HSE06": [5.277, 5.037, 5.102]}, "what_explains_them_in_r²SCAN+rVV10": {"volume_per_cation_site_A3": 33.66, "density_g_per_cm3": 7.989, "by_element": {"Ge": {"coordination": 2.7, "bond_A": 1.954, "bader_charge_e": 1.34, "mean_born_charge_e": 2.9, "shift_against_O_pm_per_MV_per_cm": 1.31, "shift_against_O_pm_per_percent_of_strain": -7.02}, "Hf": {"coordination": 6.6, "bond_A": 2.124, "bader_charge_e": 2.72, "mean_born_charge_e": 5.24, "shift_against_O_pm_per_MV_per_cm": 0.81, "shift_against_O_pm_per_percent_of_strain": -1.2}, "Zr": {"coordination": 6.5, "bond_A": 2.138, "bader_charge_e": 2.68, "mean_born_charge_e": 5.34, "shift_against_O_pm_per_MV_per_cm": 0.87, "shift_against_O_pm_per_percent_of_strain": -1.18}, "O": {"coordination": 3.3, "bond_A": 2.124, "bader_charge_e": -1.35, "mean_born_charge_e": -2.65}}, "largest_shear_stress_that_the_held_shape_leaves_GPa": 0.7, "anions'_mean_polar_shift_A": 0.239, "vacancies'_and_guest_anions'_sites": [{"what": "anion vacancy", "bonded_sites": ["Ge", "Hf", "Zr"], "nearest_dopant_A": 2.0, "nearest_vacancy_A": 6.9}, {"what": "anion vacancy", "bonded_sites": ["Ge", "Hf", "Zr"], "nearest_dopant_A": 2.0, "nearest_vacancy_A": 6.9}], "effective_polar_frequency_per_cm": 287, "ions'_part_of_the_permittivity_33": {"linear": 21.2, "between fields of ±1 MV/cm": 21.3}, "with_the_ions_clamped": {"e33_C_per_m2": 0.63, "C33_GPa": 420}, "ions'_part_of_e33_C_per_m2": {"linear": -2.7, "between strains of ±0.5%": -2.87}}}, "tetragonal (P4₂/nmc)": {"mean_static_permittivity": {"r²SCAN+rVV10": 40.2, "r²SCAN": 35.1, "PBEsol": 40.5, "LDA": 37.8, "HSE06": 33.9}, "static_permittivity's_principal_values": {"r²SCAN+rVV10": [19.7, 47.8, 53.1], "r²SCAN": [19.0, 36.0, 50.4], "PBEsol": [20.9, 46.9, 53.7], "LDA": [21.1, 42.6, 49.7], "HSE06": [18.9, 31.9, 50.9]}, "mean_optical_permittivity": {"r²SCAN+rVV10": 5.02, "r²SCAN": 4.94, "PBEsol": 5.47, "LDA": 5.5, "HSE06": 4.63}, "gap_eV": {"r²SCAN+rVV10": 3.17, "r²SCAN": 3.22, "PBEsol": 2.85, "LDA": 2.76, "HSE06": 3.98}, "lattice_constants_A": {"r²SCAN+rVV10": [5.179, 5.067, 5.068], "r²SCAN": [5.221, 5.081, 5.095], "PBEsol": [5.163, 5.062, 5.063], "LDA": [5.102, 5.023, 5.022], "HSE06": [5.209, 5.073, 5.091]}, "share_of_Hf_and_Zr_with_eight_bonds_of_those_that_vacancies_allow": {"r²SCAN+rVV10": 0.8, "r²SCAN": 0.49, "PBEsol": 0.8, "LDA": 0.98, "HSE06": 0.36}, "no_value": {"r²SCAN+rVV10": "It's unstable against some strain, so nothing that rests on its stiffness is given."}, "what_explains_them_in_r²SCAN+rVV10": {"volume_per_cation_site_A3": 33.25, "density_g_per_cm3": 8.09, "by_element": {"Ge": {"coordination": 3.1, "bond_A": 1.96, "bader_charge_e": 1.34, "mean_born_charge_e": 2.88, "shift_against_O_pm_per_MV_per_cm": 0.5}, "Hf": {"coordination": 6.3, "bond_A": 2.124, "bader_charge_e": 2.73, "mean_born_charge_e": 5.3, "shift_against_O_pm_per_MV_per_cm": 2.23}, "Zr": {"coordination": 6.6, "bond_A": 2.141, "bader_charge_e": 2.69, "mean_born_charge_e": 5.39, "shift_against_O_pm_per_MV_per_cm": 1.96}, "O": {"coordination": 3.2, "bond_A": 2.127, "bader_charge_e": -1.35, "mean_born_charge_e": -2.68}}, "largest_shear_stress_that_the_held_shape_leaves_GPa": 0.2, "anions'_mean_tetragonal_shift_along_a_b_c_A": [0.28, 0.0, 0.06], "vacancies'_and_guest_anions'_sites": [{"what": "anion vacancy", "bonded_sites": ["Ge", "Hf", "Zr", "Zr"], "nearest_dopant_A": 2.1, "nearest_vacancy_A": 5.7}, {"what": "anion vacancy", "bonded_sites": ["Ge", "Hf", "Hf", "Zr"], "nearest_dopant_A": 2.1, "nearest_vacancy_A": 5.7}], "effective_polar_frequency_per_cm": 221, "ions'_part_of_the_permittivity_33": {"linear": 47.7, "between fields of ±1 MV/cm": 48.5}}}, "monoclinic (P2₁/c)": {"mean_static_permittivity": {"r²SCAN+rVV10": 19.0, "r²SCAN": 19.3, "PBEsol": 20.2, "LDA": 19.2, "HSE06": 18.5}, "static_permittivity's_principal_values": {"r²SCAN+rVV10": [16.4, 19.7, 21.1], "r²SCAN": [16.7, 19.9, 21.3], "PBEsol": [17.5, 20.8, 22.3], "LDA": [16.6, 19.7, 21.2], "HSE06": [16.2, 19.0, 20.3]}, "mean_optical_permittivity": {"r²SCAN+rVV10": 4.84, "r²SCAN": 4.8, "PBEsol": 5.26, "LDA": 5.29, "HSE06": 4.47}, "Hill_bulk_and_shear_moduli_GPa": {"r²SCAN+rVV10": [180, 89]}, "gap_eV": {"r²SCAN+rVV10": 2.59, "r²SCAN": 2.62, "PBEsol": 2.22, "LDA": 2.17, "HSE06": 3.32}, "lattice_constants_A": {"r²SCAN+rVV10": [5.303, 5.116, 5.186], "r²SCAN": [5.329, 5.135, 5.19], "PBEsol": [5.3, 5.115, 5.181], "LDA": [5.249, 5.072, 5.144], "HSE06": [5.325, 5.138, 5.178]}, "what_explains_them_in_r²SCAN+rVV10": {"angles_deg": [90.0, 90.0, 98.7], "volume_per_cation_site_A3": 34.77, "density_g_per_cm3": 7.736, "by_element": {"Ge": {"coordination": 3.0, "bond_A": 1.97, "bader_charge_e": 1.37, "mean_born_charge_e": 2.9, "shift_against_O_pm_per_MV_per_cm": 0.75}, "Hf": {"coordination": 6.6, "bond_A": 2.123, "bader_charge_e": 2.72, "mean_born_charge_e": 5.19, "shift_against_O_pm_per_MV_per_cm": 0.52}, "Zr": {"coordination": 6.6, "bond_A": 2.132, "bader_charge_e": 2.68, "mean_born_charge_e": 5.26, "shift_against_O_pm_per_MV_per_cm": 0.57}, "O": {"coordination": 3.4, "bond_A": 2.124, "bader_charge_e": -1.35, "mean_born_charge_e": -2.62}}, "largest_shear_stress_that_the_held_shape_leaves_GPa": 0.2, "vacancies'_and_guest_anions'_sites": [{"what": "anion vacancy", "bonded_sites": ["Ge", "Hf", "Zr"], "nearest_dopant_A": 2.1, "nearest_vacancy_A": 4.7}, {"what": "anion vacancy", "bonded_sites": ["Ge", "Hf", "Zr"], "nearest_dopant_A": 2.0, "nearest_vacancy_A": 4.7}], "effective_polar_frequency_per_cm": 339, "ions'_part_of_the_permittivity_33": {"linear": 14.7, "between fields of ±1 MV/cm": 14.7}}}}, "changes": {"from": "Hf0.5Zr0.5O2 with Ge on 6.25% of the cation sites, stress-free", "the polar phase's mean static permittivity": {"r²SCAN+rVV10": 0.9, "r²SCAN": -1.3, "PBEsol": -0.1, "LDA": 3.0, "HSE06": -1.7, "methods_agree_on_the_sign": "no"}, "the polar phase's e33, in C/m²": {"r²SCAN+rVV10": -0.3, "r²SCAN": 0.25, "PBEsol": 0.04, "LDA": -0.5, "HSE06": 0.49, "methods_agree_on_the_sign": "no"}, "the polar phase's d33 with its plane clamped, in pm/V": {"r²SCAN+rVV10": -2.11, "r²SCAN": 0.07, "PBEsol": -0.56, "LDA": -2.99, "HSE06": 0.85, "methods_agree_on_the_sign": "no"}, "the tetragonal phase's mean static permittivity": {"r²SCAN+rVV10": -13.0, "r²SCAN": -45.0, "PBEsol": -13.0, "LDA": 0.1, "HSE06": -33.4, "methods_agree_on_the_sign": "too close to tell", "note": "In at least one method the other case's tetragonal cell is far from its pure phase and is stable only as it's held."}, "the monoclinic phase's mean static permittivity": {"r²SCAN+rVV10": 0.4, "r²SCAN": 0.2, "PBEsol": 0.8, "LDA": 0.7, "HSE06": 0.0, "methods_agree_on_the_sign": "too close to tell"}}, "r²SCAN+rVV10_structure_of_the_polar_phase": {"cell_A": [[10.533, 0.0, 0.0], [0.0, 10.051, 0.0], [0.0, 0.0, 10.175]], "fractional_positions": {"Ge": "0.0177 0.0358 0.9655; 0.7554 0.5089 0.7149", "Hf": "0.9808 0.9882 0.5062; 0.0169 0.7576 0.2500; 0.9836 0.4938 0.5032; 0.0134 0.2653 0.7492; 0.7312 0.7636 0.4951; 0.7309 0.2547 0.5062; 0.5010 0.7587 0.7410; 0.5150 0.7553 0.2497; 0.4909 0.4862 0.0039; 0.4820 0.4883 0.5017; 0.5171 0.2564 0.7534; 0.2635 0.9860 0.2528; 0.2330 0.7539 0.0059; 0.2286 0.7580 0.5018; 0.2483 0.2601 0.9951", "Zr": "0.0109 0.7536 0.7580; 0.9809 0.4817 0.9980; 0.0094 0.2607 0.2678; 0.7647 0.9799 0.7541; 0.7707 0.9921 0.2450; 0.7439 0.7584 0.0169; 0.7662 0.4889 0.2556; 0.7350 0.2538 0.0018; 0.4854 0.9851 0.9995; 0.4821 0.9918 0.4987; 0.5172 0.2554 0.2538; 0.2608 0.9886 0.7541; 0.2666 0.4936 0.7517; 0.2637 0.4898 0.2483; 0.2333 0.2559 0.5010", "O": "0.8554 0.8353 0.8696; 0.8798 0.8479 0.6243; 0.8668 0.8568 0.3792; 0.8763 0.8375 0.1360; 0.9458 0.5806 0.8221; 0.8129 0.5890 0.5535; 0.9355 0.5858 0.3210; 0.8148 0.5783 0.0674; 0.8868 0.3219 0.8914; 0.8753 0.3667 0.6372; 0.8665 0.3520 0.3871; 0.8842 0.3498 0.1370; 0.9400 0.0756 0.8042; 0.8144 0.0876 0.5741; 0.9343 0.0878 0.3252; 0.8144 0.0864 0.0723; 0.6122 0.8614 0.8745; 0.6287 0.8914 0.6264; 0.6122 0.8906 0.3756; 0.6316 0.8928 0.1266; 0.5686 0.6562 0.5739; 0.6835 0.6611 0.3174; 0.5709 0.6537 0.0724; 0.6066 0.3728 0.8877; 0.6301 0.3917 0.6276; 0.6164 0.3933 0.3806; 0.6346 0.3897 0.1317; 0.6777 0.1430 0.8260; 0.5642 0.1581 0.5726; 0.6830 0.1572 0.3276; 0.5616 0.1511 0.0782; 0.3609 0.8528 0.8745; 0.3775 0.8558 0.6244; 0.3636 0.8505 0.3756; 0.3873 0.8523 0.1240; 0.4474 0.5875 0.8229; 0.3204 0.5937 0.5749; 0.4330 0.5862 0.3203; 0.3182 0.5836 0.0696; 0.3676 0.3557 0.8734; 0.3830 0.3539 0.6263; 0.3639 0.3554 0.3755; 0.3866 0.3514 0.1240; 0.4282 0.0896 0.8241; 0.3124 0.0887 0.5741; 0.4296 0.0881 0.3234; 0.3052 0.0846 0.0707; 0.1106 0.8936 0.8864; 0.1292 0.8944 0.6303; 0.1140 0.8925 0.3820; 0.1453 0.8735 0.1398; 0.1893 0.6640 0.8214; 0.0663 0.6583 0.5736; 0.1838 0.6536 0.3289; 0.0731 0.6424 0.0796; 0.1256 0.3936 0.8758; 0.1322 0.3942 0.6273; 0.1148 0.3955 0.3783; 0.1325 0.3588 0.1247; 0.1744 0.1545 0.8305; 0.0611 0.1639 0.5673; 0.1798 0.1556 0.3185"}}, "notes_on_the_results": {"doubts": ["The methods disagree widely on the polar phase's e33, in C/m²: from -2.25 to -1.33.", "In r²SCAN and HSE06 the tetragonal cell has distorted with the cell's own period, and only 36 to 49% of the Hf and Zr that could have eight bonds keep them. That can halve its permittivity. The other methods are in a less distorted form.", "In r²SCAN+rVV10 the tetragonal cell would deform if it were wholly free, so its permittivity is only that of a held cell. The other methods weren't tested for that."]}, "run_times": ["one phase's search with PET-MAD, and its r²SCAN+rVV10 relaxations in our DFT code, 3 runs (96 atoms): 207 to 269 s each on 4 vCPUs (AMD EPYC).", "one phase's search with PET-MAD, and its r²SCAN+rVV10 relaxations in our DFT code, 3 runs (96 atoms): 261 to 328 s each on 8 vCPUs (AMD EPYC).", "r²SCAN+rVV10 single points in our DFT code with a vacancy on each distinct site, and relaxations with steps from PET-MAD, 6 runs (94 to 95 atoms): 2,246 to 2,674 s each on 8 vCPUs (AMD EPYC).", "r²SCAN+rVV10 relaxations and responses to fields and strains, for 3 phases, in our DFT code (94 atoms): 3,907 s on 16 vCPUs (AMD EPYC).", "the phases relaxed again in r²SCAN, in our DFT code, with steps from PET-MAD (94 atoms): 276 s on 8 vCPUs (AMD EPYC).", "r²SCAN relaxations and responses to fields and strains, for 3 phases, in our DFT code (94 atoms): 2,546 s on 16 vCPUs (AMD EPYC).", "the phases relaxed again in PBEsol, in our DFT code, with steps from PET-MAD (94 atoms): 291 s on 8 vCPUs (AMD EPYC).", "PBEsol relaxations and responses to fields and strains, for 3 phases, in our DFT code (94 atoms): 1,531 s on 16 vCPUs (AMD EPYC).", "the phases relaxed again in LDA, in our DFT code, with steps from PET-MAD (94 atoms): 214 s on 8 vCPUs (AMD EPYC).", "LDA relaxations and responses to fields and strains, for 3 phases, in our DFT code (94 atoms): 1,473 s on 16 vCPUs (AMD EPYC).", "HSE06 relaxations and responses to fields and strains, for 3 phases, in our DFT code (94 atoms): 522 s on one H200."]}